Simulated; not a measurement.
{"formula": "K2AuBi", "space_group": "Cmcm", "property": "band gap", "method": {"name": "HSE06, without phonons or spin–orbit coupling, but for the values that name the coupling", "program": "dft", "known_error": "In our tests on 56 compounds of Tl, Pb or Bi, HSE06 without spin–orbit coupling missed the measured gap by 0.5 eV on average, and was usually too wide."}, "notes": ["The change that spin–orbit coupling makes to the gap is from HSE06 made self-consistent with it.", "In our tests on 16 gaps under 4 eV, HSE06 with the coupling was 0.2 eV narrower than measured on average, and it can be 1 eV narrower in an ionic crystal.", "Coordinates of k are in the reciprocal axes of the conventional cell."], "values": {"band_gap_eV": 1.45, "gap_type": "indirect", "valence_top_at": "zone-boundary point k = (1, 0, 0)", "conduction_bottom_at": "Γ", "least_direct_gap_eV": 1.58, "least_direct_gap_at": "Γ", "band_gap_with_spin_orbit_eV": 1.28, "least_direct_gap_with_spin_orbit_eV": 1.52}, "structure": {"cell": {"a": 10.576, "b": 7.872, "c": 6.583}, "sites": [["K", "8g", 0.1702, 0.3214, 0.25], ["Au", "4a", 0, 0, 0], ["Bi", "4c", 0, 0.721, 0.25]], "relaxed_in": "r²SCAN+rVV10", "starting_structure": "a calculated one from the Materials Project"}, "ground_state": {"method": "r²SCAN+rVV10", "program": "dft", "energy_above_hull_meV_per_atom": 0, "band_gap_eV": 1.21, "band_gap_with_spin_orbit_eV": 1.08, "magnetic_order": "none"}, "run_times": {"this_property": ["HSE06 single point with band energies, 2 runs (8 atoms, bands at 2 k-points): 15 s (3×3×3 k-mesh) and 27 s (64 k-points) on 16 vCPUs (AMD EPYC).", "HSE06+SOC single point with band energies (8 atoms, 3×3×3 k-mesh, bands at 2 k-points): 1.9 min on 16 vCPUs (AMD EPYC).", "Together these used 42 vCPU-minutes."]}}